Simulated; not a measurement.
{"what": "The least recoil energy that knocks AlF₂ off a surface, as in sputtering and in the ion step of plasma atomic layer etching", "surface": "a rearranged form of amorphous Al₂O₃ with OH, then modified (added HF: 6 in the cell, or 5.4 per nm²)", "kick": "It's given to the group AlF₂, led by its Al, along the outward normal. All its atoms get the same velocity, whereas a real collision usually hits one. Of a recoil of the Al alone, only 42% would be the motion of the group as a whole, so its threshold could be quite different.", "series": "Other records change the material, its ending, the modifier, its coverage, the kicked atoms or the angle.", "method": "Born–Oppenheimer molecular dynamics in plane-wave PAW DFT, with r²SCAN in VASP, a cutoff of 400 eV and no dipole correction. It has Γ alone, Gaussian smearing of 0.08 eV, whose free energy it follows, and the PAW files Al, F, H and O.", "search": "The kicked atoms are given one common velocity, and the rest start still, at 0 K. Velocity Verlet moves them on VASP's forces, with no thermostat and a time step that keeps each move under about 0.1 Å. As bonds stretch, the electrons are solved again from spin-polarised starts, and a lower state is taken. A trial near the threshold then goes back to about where that state became the lower. The energy that it still gains is added to the outward motion of the kicked atoms and their ligands. A trial ends once the leading atom has turned back, or has come clear, with whatever it carries, by 2.5 Å more than the covalent radii's sum and at least 4 Å, or by 0.8 Å less once it's over the whole slab and pulled by under 0.2 eV/Å. One that does neither in 1.6 ps or 700 steps, or that nears the slab's next image, counts as not leaving. One that is clear counts as leaving if it has energy to spare. That is its kinetic energy along the normal, less the binding that remains and the numerical drift of the total energy, of which a hot molecule, or one with atoms that weren't kicked, is charged only its rise's share. The binding comes from the slab and the fragment calculated apart, each neutral and as it stands. Kicks are tried until one that takes it off and one that doesn't lie within 6%. That assumes that a stronger kick never does less, which can fail where the atom runs into others or can take them with it. Where that seemed likely, a weaker kick was tried too.", "limits": "This is one site and one direction, and counts only the first flight. What leaves is taken to be neutral, and the electrons stay in their lowest state that was found. Their total spin is free to change, which a real flight may be too quick for, and would then cost more. There are no vibrations, which would spread the threshold, and no spin–orbit coupling, which would lower it for a heavy open-shell atom. It isn't the ion energy at which sputtering begins, since an ion passes on only part of its energy, and that has to be turned outwards.", "check_against_measurements": "Three thresholds in r²SCAN were checked against electron-beam damage. A threshold's largest part is the energy to free an atom, which was checked by 24 elements' cohesive energies, without zero-point or spin–orbit terms. In r²SCAN those are a mean of 0.36 eV (6%) off, and the differences between elements 0.51 eV (25%), of which 94% have the right sign. The three thresholds meet the marks that were set beforehand, and those differences miss theirs, of 20%. Neither check has a surface of this sort, so it's unchecked.", "slab": "Al₃₆F₆H₂₀O₆₁, over 111 Å². The slab was cut from a glass that the learned potential PET-MAD-S 1.6 quenched from the melt, and that r²SCAN+rVV10 relaxed to zero stress. Its lower part is held, and carries three split water molecules. That potential placed the water, and annealed the slab, and r²SCAN+rVV10 then chose among several forms. This is one patch of 1.1 nm² of one glass, whose sites differ from each other and from other patches'. All that, and any count in its name, describes the surface as it was first made. A further search with nothing added, on learned potentials and then in DFT, found a rearranged form, which is the start here. Its energy against the first, in eV a cell, is -0.96 in r²SCAN+rVV10, -0.97 in RPBE and -1.06 in rev-vdW-DF2. Back bonds broken: 7 Al–O. New ones: 8 Al–O. It has 2 fewer OH and 1 more H₂O. Some H has gone into the slab, down to 3.7 Å under its top cation. A real surface needn't have this form. The modified layer is the lowest, in r²SCAN+rVV10 in our DFT code, of those that learned potentials proposed after 8,136 trial structures. A plasma leaves a layer that is less ordered, and often thicker. Its lattice is r²SCAN+rVV10's, from our DFT code. Its free atoms were relaxed in r²SCAN in VASP, to a largest force of 0.03 eV/Å.", "threshold_in_r²SCAN": {"eV": 9.85, "between_eV": [9.668, 10.2], "found": "where the spare energy vanishes, by interpolation", "the_Al_leaves_just_above_it_as": "AlF₃(OH₂)", "note": "After a kick of 9.668 eV, AlF₃(OH₂) comes clear, but too slowly along the normal to get away. It then still has 0.6 eV of sideways motion, and wasn't followed further, so it might bounce off, and a kick under this threshold remove it in the end."}, "the_kicked_atoms": {"about": "In r²SCAN, before the kick. Bonds are judged by distance, up to 1.25 times the covalent radii's sum, but none is counted between a compound's cations, and only one for an H on a non-metal. Bader's charges scatter by about 0.1 e between like atoms.", "kicked_mass_Da": 65.0, "depth_of_the_Al_under_the_highest_atom_Å": 1.29, "bonds_to_the_rest_Å": {"Al–O": [1.87, 1.95], "Al–F": [1.79]}, "bonds_within_the_group_Å": {"Al–F": [1.7, 1.74]}, "Bader_charges_e": {"the_kicked_Al": 2.53, "the_whole_group": 0.83, "mean_of_the_atoms_that_hold_it": {"F": -0.88, "O": -1.58}}, "the_slab's_gap_on_these_k_points_eV": 4.63}, "frozen_removal_energy": {"about": "The energy to take the kicked atoms far away with every atom frozen, theirs and the slab's, as single points on the r²SCAN structure. The slab and the free atoms are each neutral, and each the lowest that a few starting spins led to. The other methods start from r²SCAN's electronic states, and only rVV10 has long-range dispersion. Nothing relaxes, so it's more than a desorption energy.", "eV": {"r²SCAN": 9.59, "r²SCAN+rVV10": 9.81, "PBEsol": 9.16, "RPBE": 7.87, "HSE06": 9.67}, "the_methods": "agree that it costs energy", "spread_eV": 1.94, "spread_%_of_r²SCAN's": 20.2, "moments_in_r²SCAN_μB": {"free AlF₂": 1, "the slab that is left": 1.0}}, "trials_in_r²SCAN": [{"kick_eV": 8.432, "outcome": "the Al turned back", "after_fs": 370, "steps_calculated": 268, "highest_rise_of_the_group's_centre_Å": 4.87, "drift_of_the_total_energy_%_of_the_kick": 9.5}, {"kick_eV": 9.668, "outcome": "AlF₃(OH₂) comes clear, but would fall back", "after_fs": 323, "steps_calculated": 256, "highest_rise_of_the_group's_centre_Å": 5.2, "binding_that_remains_eV": 0.13, "spare_eV": -0.17, "drift_of_the_total_energy_%_of_the_kick": 8.1}, {"kick_eV": 10.2, "outcome": "AlF₃(OH₂) leaves", "after_fs": 306, "steps_calculated": 284, "highest_rise_of_the_group's_centre_Å": 5.8, "binding_that_remains_eV": 0.1, "spare_eV": 0.34, "drift_of_the_total_energy_%_of_the_kick": 11.0}, {"kick_eV": 10.76, "outcome": "AlF₃(OH₂) leaves", "after_fs": 256, "steps_calculated": 197, "highest_rise_of_the_group's_centre_Å": 4.76, "binding_that_remains_eV": 0.2, "spare_eV": 0.41, "drift_of_the_total_energy_%_of_the_kick": 6.2}, {"kick_eV": 13.73, "outcome": "AlF₃ leaves", "after_fs": 91, "steps_calculated": 61, "highest_rise_of_the_group's_centre_Å": 3.95, "kinetic_energy_along_the_normal_eV": 5.7, "binding_that_remains_eV": -0.03, "spare_eV": 5.57, "drift_of_the_total_energy_%_of_the_kick": 1.6}], "the_slowest_flight_that_left": {"about": "In r²SCAN, after the kick of 10.2 eV. The rise, the kinetic energy and the pull are along the normal, for the centre of mass of the kicked atoms with any ligands that hung on them, less any that have broken away. Their moment is that within the PAW spheres, which hold only part of it.", "columns": ["fs", "rise_Å", "kinetic_energy_eV", "the_cell's_potential_energy_eV", "pull_back_eV_per_Å", "moment_μB"], "rows": [[10.3, 0.55, 8.84, 1.25, 3.92, 0.0], [20.8, 1.06, 6.68, 2.72, 4.49, 0.0], [32.8, 1.54, 4.47, 3.72, 4.62, 0.0], [47.8, 2.02, 2.69, 4.51, 1.37, 0.0], [65.8, 2.51, 2.04, 5.53, 3.82, 0.0], [98.17, 3.0, 0.29, 4.66, 0.22, 0.0], [135.04, 3.51, 1.08, 6.16, -0.33, 0.0], [165.04, 4.02, 0.95, 5.53, -1.31, 0.0], [189.19, 4.5, 1.36, 5.67, 2.01, 0.0], [221.09, 5.01, 0.7, 6.5, 0.21, 0.0], [269.17, 5.51, 0.26, 5.76, -0.07, 0.0]], "hardest_pull_eV_per_Å": 4.62, "at_a_rise_of_Å": 1.54, "as_AlF₃(OH₂)_comes_clear": {"angle_from_the_normal_deg": 44, "kinetic_energy_of_its_sideways_motion_eV": 0.63, "kinetic_energy_of_its_rotation_and_vibration_eV": 0.96, "kinetic_energy_of_the_slab_eV": 2.14, "largest_move_of_an_atom_of_the_slab_Å": 2.64}}, "tests_of_the_method": {"The frozen removal energy in r²SCAN on a shifted 2×2 mesh": {"eV": 9.59, "difference_eV": 0.0, "difference_%": 0.0}, "The frozen removal energy in r²SCAN with harder or semicore PAW files at 600 eV": {"eV": 9.55, "difference_eV": -0.04, "difference_%": -0.5}}, "structure": {"about": "In Å, with atoms counted from 0.", "cell": [[10.363, 0.0, 0.0], [-0.074, 10.699, 0.0], [0.0, 0.0, 26.1]], "symbols": ["Al", "Al", "O", "O", "O", "Al", "O", "Al", "O", "O", "O", "Al", "O", "O", "O", "Al", "O", "Al", "Al", "Al", "Al", "O", "O", "O", "O", "Al", "O", "O", "O", "Al", "O", "Al", "O", "Al", "Al", "O", "O", "O", "O", "Al", "O", "O", "Al", "O", "H", "H", "O", "H", "H", "O", "H", "H", "Al", "Al", "O", "O", "O", "O", "O", "Al", "O", "O", "Al", "O", "O", "Al", "O", "Al", "O", "Al", "O", "Al", "O", "Al", "O", "O", "O", "Al", "Al", "O", "O", "O", "Al", "O", "Al", "Al", "O", "O", "O", "Al", "O", "O", "H", "H", "H", "Al", "Al", "O", "Al", "O", "O", "O", "Al", "O", "O", "O", "H", "H", "H", "F", "H", "F", "H", "F", "H", "H", "F", "F", "H", "H", "F", "H", "H"], "positions": [[1.776, 5.05, 4.104], [1.059, 2.227, 4.485], [7.309, 9.059, 3.923], [9.895, 2.857, 3.856], [2.843, 6.349, 4.106], [8.641, 10.293, 4.097], [2.407, 3.369, 4.13], [9.449, 4.684, 4.081], [7.394, 1.112, 4.008], [9.609, 8.793, 4.656], [0.419, 4.942, 5.326], [3.141, 7.388, 5.432], [5.21, 2.731, 4.013], [3.776, 9.044, 5.201], [1.708, 0.529, 4.281], [8.071, 7.672, 4.858], [9.387, 0.712, 5.424], [8.473, 2.212, 4.85], [3.864, 3.176, 5.336], [5.698, 9.097, 4.78], [2.936, 10.63, 5.5], [1.593, 7.613, 6.329], [4.031, 1.361, 5.509], [7.882, 4.029, 4.639], [8.667, 6.339, 3.703], [10.305, 8.272, 6.16], [9.011, 7.104, 6.36], [6.329, 7.542, 5.528], [4.096, 6.629, 6.674], [0.954, 4.024, 6.782], [0.801, 2.328, 6.245], [0.226, 0.58, 6.739], [2.728, 4.054, 6.619], [5.694, 1.061, 4.626], [6.879, 4.149, 6.114], [1.936, 10.629, 6.955], [9.971, 9.604, 7.252], [5.972, 10.427, 5.972], [5.134, 4.168, 6.174], [5.875, 6.843, 7.183], [7.274, 5.504, 7.122], [7.605, 2.534, 6.503], [4.009, 4.947, 7.604], [0.467, 5.129, 2.828], [0.559, 4.656, 2.0], [9.216, 6.821, 3.071], [5.081, 10.394, 3.52], [5.632, 10.403, 2.731], [5.85, 3.325, 3.611], [9.748, 10.666, 2.761], [9.607, 0.713, 2.198], [1.074, 0.032, 3.696], [8.97, 6.018, 7.742], [1.825, 7.19, 8.029], [10.031, 4.495, 7.986], [5.209, 5.923, 8.648], [2.454, 5.608, 8.569], [9.762, 1.212, 8.276], [0.124, 7.142, 8.469], [5.926, 10.084, 7.686], [2.118, 1.456, 9.09], [4.491, 3.497, 8.755], [2.577, 10.356, 8.643], [8.577, 5.962, 9.551], [2.553, 8.502, 8.921], [9.153, 10.039, 8.736], [6.275, 8.376, 8.167], [8.055, 1.767, 8.023], [0.541, 5.62, 10.619], [5.811, 3.085, 9.982], [4.455, 10.547, 8.611], [5.094, 6.067, 10.35], [0.476, 10.225, 9.57], [3.36, 2.505, 9.629], [2.624, 3.708, 10.74], [8.669, 8.647, 9.761], [9.053, 7.037, 11.86], [6.899, 8.481, 9.849], [2.892, 8.311, 10.715], [7.563, 0.073, 8.213], [3.421, 6.509, 10.915], [6.481, 7.073, 10.804], [2.21, 5.36, 10.287], [1.023, 8.186, 11.065], [4.813, -0.068, 10.556], [6.315, 14.679, 12.808], [2.888, 10.232, 10.63], [4.708, 1.736, 10.493], [6.487, 10.094, 10.544], [9.911, 7.248, 10.169], [9.254, 2.204, 12.941], [3.201, 8.591, 12.642], [2.279, 10.801, 11.162], [0.822, 8.239, 12.009], [13.583, 13.852, 13.449], [9.712, 4.509, 9.885], [0.484, 1.333, 9.888], [7.439, 2.645, 9.429], [8.51, 2.493, 11.15], [8.843, 0.693, 10.769], [-0.255, 2.862, 10.296], [5.759, 4.541, 11.052], [7.733, 5.904, 11.287], [8.442, 4.291, 11.366], [6.793, 2.378, 11.936], [12.668, 13.649, 13.145], [7.265, 10.698, 10.576], [6.363, 1.579, 12.278], [2.45, 3.412, 11.709], [1.147, 1.055, 11.571], [8.628, 13.452, 13.572], [4.79, 14.475, 13.536], [10.118, 13.136, 13.015], [4.716, -2.011, 10.474], [0.639, 9.588, 10.298], [3.624, 7.832, 13.067], [6.841, 16.389, 12.935], [7.402, 14.254, 14.101], [3.831, 9.385, 12.719], [9.603, 6.563, 12.497], [4.788, -0.125, 12.368], [9.101, 0.186, 11.553], [12.601, 12.691, 13.014]], "held_atoms": [0, 1, 2, 3, 4, 5, 6, 7, 8, 9, 10, 11, 12, 13, 14, 15, 16, 17, 18, 19, 20, 21, 22, 23, 24, 25, 26, 27, 28, 29, 30, 31, 32, 33, 34, 35, 36, 37, 38, 39, 40, 41, 42, 43, 44, 45, 46, 47, 48, 49, 50, 51], "kicked_atoms": [85, 111, 117], "direction_of_the_kick": [0, 0, 1], "moves_of_over_0.2_Å_by_the_end_of_the_trial_at_10.2_eV": {"O 63": [-0.12, -0.17, -0.04], "Al 69": [0.05, 0.23, -0.09], "Al 71": [-0.1, 0.2, -0.04], "O 72": [-0.57, 0.17, 0.46], "O 74": [-0.19, -0.06, -0.18], "O 76": [-0.25, -0.14, -0.02], "Al 78": [-0.22, 0.0, 0.01], "O 83": [-0.21, -0.05, 0.06], "Al 85": [2.33, -1.03, 6.17], "O 90": [0.85, 0.69, 0.73], "O 91": [-0.06, -0.26, 0.03], "H 93": [-0.11, -0.31, 0.06], "H 94": [-1.15, -1.09, -0.71], "O 97": [0.0, 0.33, -0.16], "Al 98": [0.7, 0.25, 1.01], "O 99": [-0.77, 0.77, 1.63], "O 100": [-0.03, -0.11, 0.25], "O 101": [0.07, 0.23, -0.12], "Al 102": [-0.22, -0.23, -0.22], "O 103": [0.13, -0.02, 0.24], "O 104": [3.61, 0.43, 6.17], "H 106": [-0.19, 0.0, 0.45], "H 107": [4.98, 1.12, 5.93], "H 110": [1.51, 0.02, 3.76], "F 111": [2.87, -2.07, 4.74], "H 112": [-0.68, 0.93, 1.25], "F 113": [-0.18, -0.01, -0.11], "H 114": [-0.65, 0.19, 0.47], "H 115": [0.0, -0.32, -0.21], "F 116": [1.03, -1.43, 5.48], "F 117": [1.57, 0.08, 6.34], "H 118": [-0.07, -0.28, 0.07], "H 119": [-0.25, -0.26, -0.12], "H 121": [-1.71, 1.31, 1.53], "H 122": [-0.93, 1.19, 0.42]}}, "run_times": ["r²SCAN relaxation in VASP (123 atoms): 378 s on 32 vCPUs (AMD EPYC).", "single point in VASP (r²SCAN), 10 runs (116 to 123 atoms): 58 to 725 s each on 32 vCPUs (AMD EPYC, Intel Xeon).", "single points of a free atom or molecule in VASP, in several spin states (r²SCAN), 6 runs (3 to 7 atoms): 37 to 429 s each on 16 vCPUs (AMD EPYC, Intel Xeon).", "a leg of a r²SCAN trajectory in VASP, 10 runs (123 atoms): 1,115 to 4,631 s each on 32 vCPUs (AMD EPYC, Intel Xeon).", "single points in VASP (r²SCAN, r²SCAN+rVV10, PBEsol, RPBE), 2 runs (120 to 123 atoms): 110 to 253 s each on 32 vCPUs (AMD EPYC).", "single points of a free atom or molecule in VASP, in several spin states (r²SCAN, r²SCAN+rVV10, PBEsol, RPBE) (3 atoms): 78 s on 16 vCPUs (Intel Xeon).", "r²SCAN single point in VASP, with Bader's charges by critic2 (123 atoms): 123 s on 32 vCPUs (Intel Xeon).", "single points in VASP (r²SCAN, HSE06), 2 runs (120 to 123 atoms): 430 to 980 s each on 32 vCPUs (AMD EPYC).", "single points of a free atom or molecule in VASP, in several spin states (r²SCAN, HSE06) (3 atoms): 86 s on 16 vCPUs (AMD EPYC)."]}